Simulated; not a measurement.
{"material": "amorphous SiO₂/largely crystalline HfO₂ with an oxide layer of 75% B and 25% Ag", "family": "dipole layers between amorphous silica and largely crystalline hafnia", "design": {"dopant": "Ag", "codopant": "B", "share": 75}, "added_cations_1e14_per_cm2": {"Ag": 1.81, "B": 5.44}, "method": "Learned potentials made this structure. NEP89 quenched the two films, and PET-MAD relaxed them, and then, with every mass set to 25 u, melted the middle of the stack at 5000 K, held it at 3200 K for 4.5 ps, cooled it to 1400 K in 9 ps and then to 100 K, and relaxed it. r²SCAN at 500 eV (PAW, Γ point, dipole correction) then relaxed it for up to 12 steps, towards 0.12 eV/Å. Atoms tagged 0 stayed where the potentials put them, and those tagged 2 moved as one body. The undoped stacks' and crystalline oxides' values were calculated beforehand in the DFT code, with the same PAW files. A threshold shift is the vacuum step of a blank, which is the same stack with a layer of HfO₂, less this stack's.", "check_against_measurements": "This method missed its check: for six elements, differences between mean shifts were 0.32 V off, where 0.25 was allowed and predicting no change gives 0.44. That supports a large change's direction, and not its size. The other quantities are unchecked. No measured shift was compared for Ag. No measured shift was compared for B.", "limits": "There is no silicon channel, gate metal or fixed charge, and the layer was put at the interface by hand. The potentials have no explicit long-range electrostatics. PET-MAD's energies favour large dipoles more than r²SCAN's do, so it probably exaggerates differences between layers. The slab's free faces can set its gap. The melt's height is fixed by an assumed volume for each oxide, which the added thickness mostly repeats.", "note": "This is one small glass. Its step scatters from glass to glass by 0.6 to 1.2 V, depending on the layer, so only the mean of many is a prediction. A state's shares are as the DFT code divides it among the atoms, and another division would give other shares.", "zero_of_the_shifts": "The blank only adds HfO₂ to HfO₂, which should shift nothing, yet its vacuum step lies 0.26 ± 0.05 V from that of the stack with no layer, for an unknown cause. So the zero of these shifts is unsure by about that much, and those from the blank were mostly more negative than the measured ones.", "threshold_shift_of_all_cells_V": {"mean": -0.613, "standard_error": 0.095, "cells": 127, "mean_from_the_stack_with_no_layer": -0.352}, "r2SCAN": {"vacuum_step_hafnia_less_silica_eV": -0.248, "slab_gap_eV": 3.624, "highest_filled_state_shares": {"Si": 0.0, "O": 0.42, "Hf": 0.03, "B": 0.01, "Ag": 0.54}, "lowest_empty_state_shares": {"Si": 0.09, "O": 0.53, "Hf": 0.03, "B": 0.02, "Ag": 0.34}, "threshold_shift_V": -1.593, "largest_force_left_eV_per_angstrom": 0.092, "dopants": {"Ag": {"effective_coordination_number": 3.01, "oxygen_bond_angstrom": 2.278, "share_of_its_oxygens_on_Si": 0.29, "share_of_its_oxygens_on_Hf": 0.57}, "B": {"effective_coordination_number": 2.97, "oxygen_bond_angstrom": 1.367, "share_of_its_oxygens_on_Si": 0.13, "share_of_its_oxygens_on_Hf": 0.67}}, "Si_O_Si_bridges": 46, "oxygens_on_one_Si": 4, "O_O_bonds": 0}, "structure_from_the_learned_potentials": {"cell_angstrom": [10.5, 10.5, 29.0], "elements": "Si O O O O Si Si O O O Si O Si O O Si Si O Si Si O O O O O O O Si O O Si O O O O O O O Si O Si Si O O Si O Si O O O O Si O O O O Si O O O Si O O Si O O Si O O Si Si Si O O O O Hf O O Hf Hf O O O O O Hf O O O O O Hf O O O Hf O O O O O O Hf O O Hf Hf Hf O O O O O Hf O O Hf Hf Hf O O Hf O O Hf O O O O Hf Hf O O Hf O Hf O Hf Hf O Hf Hf O O O B O O O B B O O B B Ag Ag O O B O", "tags": "111110100100100011010101010011010011110010011010100100100001111001011011112111211211121112121122212211112122121221111112222221212122112222122222111111111111111111", "positions_angstrom": [[8.786, 8.98, 14.694], [6.681, 7.789, 12.521], [1.859, 8.38, 11.439], [8.458, 10.106, 13.58], [10.015, 9.295, 15.674], [1.683, 9.349, 6.142], [9.26, 6.733, 9.815], [3.358, 4.165, 8.738], [4.925, 0.256, 5.9], [8.68, 7.695, 10.986], [9.61, 0.079, 6.327], [5.833, 0.377, 8.367], [3.252, 1.926, 11.695], [0.012, 7.313, 9.019], [5.95, 8.423, 5.57], [5.747, 9.278, 8.636], [8.127, 2.041, 10.312], [2.409, 3.204, 12.236], [7.364, 8.308, 6.414], [6.035, 1.292, 12.194], [2.105, 6.207, 7.986], [0.12, 4.29, 12.563], [8.967, 1.576, 6.148], [9.938, 1.681, 13.94], [4.511, 8.769, 7.691], [5.611, 8.808, 10.172], [7.072, 8.589, 7.998], [4.584, 9.181, 6.097], [9.065, 1.062, 11.26], [2.632, 0.469, 12.033], [1.116, 0.447, 8.447], [4.658, 2.094, 12.441], [8.209, 4.13, 6.839], [3.106, 8.949, 5.419], [8.199, 5.554, 12.588], [2.368, 5.934, 12.476], [6.612, 1.608, 10.706], [5.695, 10.216, 12.328], [8.014, 2.541, 7.071], [8.266, 6.064, 8.739], [8.157, 7.181, 12.46], [0.682, 6.831, 7.614], [0.907, 7.991, 6.536], [0.24, 10.096, 12.452], [5.574, 8.716, 11.798], [1.533, 2.036, 8.432], [9.522, 0.619, 12.808], [8.243, 2.182, 8.642], [1.615, 4.81, 10.325], [2.145, 10.183, 7.454], [6.48, 2.259, 6.663], [1.483, 9.966, 11.464], [10.131, 0.107, 7.884], [10.202, 5.732, 6.958], [7.066, 1.882, 13.295], [7.892, 6.78, 6.245], [8.597, 5.654, 7.189], [3.987, 2.076, 7.472], [8.492, 9.428, 6.007], [9.843, 5.499, 10.606], [1.586, 4.546, 11.908], [3.483, 6.586, 10.188], [8.409, 3.466, 11.02], [5.31, 1.259, 7.104], [0.48, 10.253, 5.448], [3.496, 1.968, 10.102], [3.064, 2.584, 8.67], [1.185, 10.387, 9.944], [4.231, 7.933, 12.294], [2.675, 5.5, 9.305], [2.969, 7.236, 11.594], [9.227, 4.605, 11.763], [2.026, 9.974, 18.047], [5.529, 10.465, 18.04], [1.959, 9.331, 21.767], [7.491, 8.679, 15.678], [3.816, 9.098, 17.566], [7.106, 7.77, 19.578], [8.958, 9.331, 21.766], [1.887, 1.166, 19.356], [1.872, 4.494, 19.412], [3.709, 9.005, 23.58], [0.519, 2.777, 19.662], [10.389, 4.141, 15.534], [8.909, 3.04, 17.765], [1.955, 1.359, 21.566], [7.226, 4.035, 18.296], [0.168, 5.519, 19.831], [3.729, 5.22, 19.971], [5.458, 4.08, 21.766], [3.737, 0.573, 19.927], [8.959, 4.083, 21.769], [5.326, 6.638, 19.475], [8.673, 0.306, 17.863], [3.708, 1.312, 23.52], [0.207, 6.564, 23.53], [3.71, 10.444, 22.049], [8.429, 5.656, 17.723], [7.209, 6.563, 23.525], [1.96, 4.083, 21.764], [1.426, 5.937, 15.651], [7.169, 0.082, 19.969], [4.216, 9.783, 15.714], [5.595, 1.394, 19.435], [0.211, 3.753, 23.579], [9.348, 8.328, 18.383], [5.458, 7.859, 23.156], [0.207, 10.446, 22.05], [3.738, 3.3, 16.802], [7.207, 3.754, 23.581], [5.464, 2.917, 18.036], [0.208, 9.007, 23.579], [8.956, 1.36, 21.569], [2.772, 2.813, 18.526], [9.674, 2.319, 15.889], [4.17, 8.123, 19.286], [7.358, 2.595, 19.723], [7.274, 9.379, 18.367], [8.886, 6.619, 19.369], [8.958, 7.86, 23.156], [8.96, 6.611, 21.572], [3.71, 6.563, 23.528], [5.458, 2.608, 23.155], [5.456, 1.358, 21.569], [0.208, 1.313, 23.522], [9.207, 1.753, 19.361], [7.206, 9.004, 23.58], [6.225, 6.593, 15.525], [5.456, 6.606, 21.572], [2.845, 7.493, 16.797], [8.958, 2.608, 23.155], [1.957, 7.86, 23.159], [5.952, 0.714, 14.994], [7.198, 5.273, 19.926], [0.209, 5.198, 22.056], [5.459, 9.33, 21.764], [3.709, 5.197, 22.054], [7.209, 1.312, 23.526], [10.493, 9.843, 17.558], [7.209, 5.195, 22.054], [1.957, 6.611, 21.575], [1.958, 2.608, 23.152], [7.21, 10.446, 22.052], [3.708, 3.754, 23.579], [9.014, 7.619, 13.786], [5.901, 8.133, 17.266], [6.893, 1.643, 14.66], [2.438, 5.276, 17.645], [4.001, 1.615, 15.964], [4.934, 4.624, 15.697], [1.189, 4.546, 15.553], [5.607, 5.624, 16.312], [5.697, 5.556, 17.682], [0.11, 0.161, 19.773], [4.723, 0.517, 15.564], [2.255, 6.301, 16.714], [9.226, 6.134, 15.714], [3.877, 5.306, 13.969], [0.391, 1.305, 17.138], [2.211, 3.676, 15.502], [6.506, 7.807, 16.108], [7.69, 2.254, 15.554]]}, "structure_after_r2SCAN": {"cell_angstrom": [10.5, 10.5, 29.0], "elements": "Si O O O O Si Si O O O Si O Si O O Si Si O Si Si O O O O O O O Si O O Si O O O O O O O Si O Si Si O O Si O Si O O O O Si O O O O Si O O O Si O O Si O O Si O O Si Si Si O O O O Hf O O Hf Hf O O O O O Hf O O O O O Hf O O O Hf O O O O O O Hf O O Hf Hf Hf O O O O O Hf O O Hf Hf Hf O O Hf O O Hf O O O O Hf Hf O O Hf O Hf O Hf Hf O Hf Hf O O O B O O O B B O O B B Ag Ag O O B O", "tags": "111110100100100011010101010011010011110010011010100100100001111001011011112111211211121112121122212211112122121221111112222221212122112222122222111111111111111111", "positions_angstrom": [[8.845, 9.037, 14.565], [6.654, 7.845, 12.519], [1.836, 8.361, 11.412], [8.432, 10.163, 13.478], [10.113, 9.372, 15.471], [1.683, 9.349, 6.142], [9.241, 6.769, 9.805], [3.358, 4.165, 8.738], [4.925, 0.256, 5.9], [8.596, 7.745, 10.918], [9.61, 0.079, 6.327], [5.833, 0.377, 8.367], [3.231, 1.91, 11.672], [0.012, 7.313, 9.019], [5.95, 8.423, 5.57], [5.747, 9.278, 8.636], [8.113, 2.077, 10.295], [2.339, 3.174, 12.144], [7.364, 8.308, 6.414], [6.016, 1.343, 12.165], [2.105, 6.207, 7.986], [0.077, 4.285, 12.528], [8.967, 1.576, 6.148], [9.958, 1.713, 13.849], [4.511, 8.769, 7.691], [5.591, 8.823, 10.17], [7.072, 8.589, 7.998], [4.584, 9.181, 6.097], [9.082, 1.108, 11.199], [2.643, 0.442, 12.015], [1.116, 0.447, 8.447], [4.634, 2.14, 12.414], [8.209, 4.13, 6.839], [3.106, 8.949, 5.419], [8.128, 5.592, 12.547], [2.34, 5.911, 12.426], [6.6, 1.641, 10.675], [5.664, 10.269, 12.307], [8.014, 2.541, 7.071], [8.266, 6.064, 8.739], [8.115, 7.22, 12.402], [0.682, 6.831, 7.614], [0.907, 7.991, 6.536], [0.224, 10.099, 12.4], [5.539, 8.76, 11.8], [1.533, 2.036, 8.432], [9.529, 0.651, 12.737], [8.243, 2.182, 8.642], [1.568, 4.814, 10.274], [2.145, 10.183, 7.454], [6.48, 2.259, 6.663], [1.486, 9.948, 11.45], [10.131, 0.107, 7.884], [10.202, 5.732, 6.958], [7.066, 1.988, 13.212], [7.892, 6.78, 6.245], [8.597, 5.654, 7.189], [3.987, 2.076, 7.472], [8.492, 9.428, 6.007], [9.839, 5.589, 10.658], [1.537, 4.538, 11.861], [3.49, 6.572, 10.192], [8.389, 3.524, 10.956], [5.31, 1.259, 7.104], [0.48, 10.253, 5.448], [3.508, 1.939, 10.081], [3.064, 2.584, 8.67], [1.197, 10.377, 9.93], [4.201, 7.959, 12.278], [2.675, 5.5, 9.305], [2.95, 7.228, 11.59], [9.185, 4.644, 11.752], [2.075, 10.035, 17.8], [5.579, 10.524, 17.765], [2.0, 9.421, 21.468], [7.59, 8.724, 15.603], [3.84, 9.166, 17.315], [7.144, 7.87, 19.267], [8.998, 9.421, 21.466], [1.914, 1.284, 19.041], [1.901, 4.598, 19.127], [3.75, 9.094, 23.281], [0.56, 2.874, 19.429], [10.544, 4.138, 15.411], [9.005, 3.162, 17.582], [1.996, 1.448, 21.266], [7.263, 4.095, 18.017], [0.196, 5.617, 19.529], [3.776, 5.31, 19.667], [5.499, 4.169, 21.466], [3.772, 0.686, 19.609], [9.0, 4.173, 21.47], [5.359, 6.721, 19.176], [8.752, 0.412, 17.546], [3.749, 1.402, 23.221], [0.248, 6.654, 23.231], [3.751, 10.534, 21.75], [8.437, 5.747, 17.438], [7.249, 6.653, 23.226], [2.0, 4.172, 21.465], [1.449, 6.04, 15.351], [7.256, 0.175, 19.652], [4.265, 9.865, 15.464], [5.642, 1.457, 19.153], [0.252, 3.843, 23.28], [9.421, 8.403, 18.147], [5.499, 7.948, 22.856], [0.248, 10.536, 21.751], [3.835, 3.384, 16.533], [7.248, 3.843, 23.282], [5.501, 2.97, 17.761], [0.248, 9.096, 23.28], [8.997, 1.449, 21.27], [2.806, 2.937, 18.225], [9.745, 2.374, 15.804], [4.183, 8.198, 19.031], [7.386, 2.682, 19.448], [7.324, 9.461, 18.051], [8.915, 6.695, 19.092], [8.998, 7.949, 22.857], [9.0, 6.7, 21.272], [3.75, 6.652, 23.228], [5.498, 2.697, 22.856], [5.497, 1.448, 21.27], [0.249, 1.402, 23.223], [9.251, 1.831, 19.133], [7.247, 9.094, 23.281], [6.317, 6.656, 15.271], [5.497, 6.696, 21.273], [2.874, 7.591, 16.497], [8.999, 2.697, 22.856], [1.998, 7.95, 22.86], [6.084, 0.8, 14.967], [7.229, 5.359, 19.626], [0.249, 5.288, 21.757], [5.5, 9.419, 21.464], [3.75, 5.286, 21.755], [7.25, 1.401, 23.227], [10.563, 9.893, 17.376], [7.25, 5.284, 21.755], [1.998, 6.7, 21.276], [1.999, 2.697, 22.852], [7.25, 10.535, 21.753], [3.749, 3.843, 23.28], [9.055, 7.681, 13.652], [5.884, 8.162, 17.024], [6.952, 1.779, 14.59], [2.436, 5.385, 17.348], [4.031, 1.705, 15.676], [5.161, 4.59, 15.385], [1.305, 4.633, 15.297], [5.71, 5.652, 16.019], [5.707, 5.596, 17.391], [0.15, 0.235, 19.505], [4.788, 0.595, 15.372], [2.275, 6.406, 16.417], [9.379, 6.185, 15.518], [4.057, 5.132, 13.641], [0.514, 1.409, 17.032], [2.389, 3.85, 15.139], [6.559, 7.84, 15.912], [7.736, 2.465, 15.436]]}, "run_times": ["melt and quench of 2 cells with the learned potential PET-MAD, 64 runs (162 atoms): 2,825 to 5,617 s each on 4 vCPUs (AMD EPYC, Intel Xeon).", "r²SCAN relaxation, 127 runs (162 atoms): 125 to 1,172 s each on 16 vCPUs (AMD EPYC, Intel Xeon).", "HSE06 single point, 4 runs (162 atoms): 470 to 717 s each on 16 vCPUs (AMD EPYC, Intel Xeon)."]}